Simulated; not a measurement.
{"formula": "Bi2SiO5", "space_group": "Cmc2_1", "property": "vacancy", "of": {"defect": "O vacancy", "site": ["O", "8b", 0.2512, 0.4864, 0.2248], "charge": 0}, "method": {"name": "r²SCAN supercell, relaxed in a fixed cell", "program": "dft", "known_error": "In 25 pure metals the vacancy's energy was 0.3 eV from the measured one on average and up to 1.1 eV off, and O's in twelve oxides 0.8 eV and up to 1.9; no alloy or metallic compound was checked, and of magnetic compounds only two oxides, whose O vacancies were 0.3 and 0.9 eV too high."}, "notes": ["It is in a supercell of 96 atoms that repeats every 10.7 Å.", "In the compound the chemical potential of O is at most its element's, and wherever it is lower, the vacancy costs less by as much.", "Only the neutral defect was calculated, though in a crystal with a gap a charged one may cost less.", "An element's sites are numbered in the order in which the structure lists them.", "The values leave out spin–orbit coupling.", "The remaining notes are on the crystal's structure and ground state.", "With spin–orbit coupling a gap in r²SCAN is usually too narrow, so it needn't be nearer the real one than the gap without."], "structure": {"cell": {"a": 15.236, "b": 5.49, "c": 5.34}, "sites": [["Bi", "8b", 0.1654, 0.2186, 0], ["Si", "4a", 0, 0.3223, 0.4382], ["O", "4a", 0, 0.4777, 0.7036], ["O", "8b", 0.0909, 0.1741, 0.4179], ["O", "8b", 0.2512, 0.4864, 0.2248]], "relaxed_in": "r²SCAN", "starting_structure": "a calculated one from the Materials Project"}, "values": {"formation_energy_with_its_atom_put_in_its_element_eV": 3.83, "the_same_with_no_atom_moved_eV": 4.22, "element_as": "O₂ molecules", "change_of_net_moment_muB": 0.0}, "ground_state": {"method": "r²SCAN", "program": "dft", "energy_above_hull_meV_per_atom": 11, "magnetic_order": "none"}, "notes_on_the_results": {"notes": ["Of the sites that DFT relaxed, the cheapest is O3.", "Relaxing moves the nearest atoms: 4 Bi by between 0.27 Å inwards and 0.18 Å outwards. The only distance that shortens by 0.4 Å or more, to under 3.6 Å, is Bi–Bi, from 3.59 to 3.15 Å.", "The crystal's gap in r²SCAN is 3.31 eV, and the vacancy leaves 2.0 electrons in it, about 1.3 eV above the valence band.", "A learned potential (PET-OMat) gave DFT its first guess. It also pushed the atoms around this vacancy to look for other minima, and the lowest that it reached in that way led DFT to the same energy as another starting structure. Further sites were relaxed only with that potential, which puts O2 and O1 higher, though it can misrank them.", "The remaining notes are on the crystal's structure and ground state.", "Without spin–orbit coupling, a wide gap in r²SCAN of an oxide of Bi is typically within about 10% of the measured edge of absorption."]}, "run_times": {"this_property": ["The learned potential PET-OMat, relaxations of a supercell with a vacancy (95 atoms, 3 defect positions): 6.4 min on 16 vCPUs (AMD EPYC).", "r²SCAN relaxation in a fixed cell, 3 runs (4 k-points): from 36 s (95 atoms, 8 steps) to 44 s (95 atoms, 12 steps) on 16 vCPUs (AMD EPYC), summing to 1.9 min.", "r²SCAN single point, 6 runs (95 atoms): from 19 s (4 k-points) to 56 s (16 k-points) on 16 vCPUs (AMD EPYC), summing to 3.5 min.", "r²SCAN single point, 2 runs (16 atoms): 8 s (24 k-points) and 15 s (96 k-points) on 4 vCPUs (AMD EPYC).", "Together these used 3.2 vCPU-hours.", "Its runs, timed or not, include those on the perfect crystal, but not any shared ones behind its element's energy."]}}